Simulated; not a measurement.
{"formula": "Cs2NaCrBr6", "space_group": "P-3m1", "property": "magnetic ground state among collinear orders", "method": {"name": "r²SCAN+U+rVV10 (U = 1 eV on Cr)", "program": "dft", "known_error": "On oxides and halides with a U in our tests, it told rightly whether a magnet has a net moment or is an antiferromagnet in 158 of 184, missed measured ordered moments by 0.3 μB on average, and gave an order to 10 of 11 that really have none. Its competing phases and elements may have used any of our builds. Put on one zero, their energies agreed within 0.13 meV per atom in nine of ten, but about one magnetic run in fifty ended in another state."}, "notes": ["The moments are spins alone, and a site's is that within a sphere whose radius is about 0.4 of its atom's shortest bond.", "In our tests on five chlorides and bromides, the gap in r²SCAN with a U was up to 1.5 eV too narrow."], "caution": "Some of these results are doubtful; see the notes after them.", "structure": {"cell": {"a": 7.485, "c": 6.69}, "sites": [["Cs", "2d", "1/3", "2/3", 0.2581], ["Na", "1a", 0, 0, 0], ["Cr", "1b", 0, 0, 0.5], ["Br", "6i", 0.1616, 0.8384, 0.7154]], "relaxed_in": "r²SCAN+U+rVV10 (U = 1 eV on Cr)", "starting_structure": "a calculated one, made by putting other elements into a structure from the Materials Project or the Crystallography Open Database and relaxing it with the learned potential PET-OMat"}, "values": {"magnetic_order": "antiferromagnetic", "kind_of_order_is_decided_in_this_method": true, "net_moment_μB_per_formula_unit": 0.0, "site_moments_μB": {"Cr": [2.93, -2.93]}, "list_of_orders": [{"order": "the ground state's order (spins opposed in all of the Cr–Cr pairs at 6.69 Å and 2/3 at 7.49 Å)", "energy_meV_per_magnetic_atom": -1.7}, {"order": "spins opposed in none of the Cr–Cr pairs at 6.69 Å and 2/3 at 7.49 Å", "energy_meV_per_magnetic_atom": -1.6}, {"order": "spins opposed in all of the Cr–Cr pairs at 6.69 Å and none at 7.49 Å", "energy_meV_per_magnetic_atom": -0.1}, {"order": "parallel spins", "energy_meV_per_magnetic_atom": 0}]}, "ground_state": {"method": "r²SCAN+U+rVV10", "program": "dft", "energy_above_hull_meV_per_atom": 6}, "notes_on_the_results": {"notes": ["By their coarse meshes of k-points, the list's energies can be several meV off.", "Spins are opposed in all of the Cr–Cr pairs at 6.69 Å and in 2/3 at 7.49 Å. The spins form alternating (011) layers, 4.7 Å apart. With its spins parallel, the net moment is 3.00 μB per formula unit, which counts the spin outside the spheres too.", "This is the lowest state found from five collinear starts. The list's distances and energies, per Cr, are from rougher runs with fewer k-points, on the structure relaxed from parallel spins. With the full k-points, and relaxed only where that promised a gain, this state lies 1.7 meV per Cr below parallel spins. Relaxing this order promised next to no gain, so its structure is the one to which the parallel start relaxed. The list leaves out the state without moments, which lies at +3421."]}}